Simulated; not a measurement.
{"formula": "RbAs4O6At", "space_group": "P6/mmm", "property": "spin–orbit splittings at the band edges", "method": {"name": "r²SCAN with spin–orbit coupling", "program": "dft", "known_error": "In our tests on 11 semiconductors with no atom heavier than tellurium, r²SCAN's split-off energies were typically 5% under the measured ones (in Carrier and Wei, arXiv:cond-mat/0403409), while its gaps are usually too narrow, and its spin splittings have had only one test against measurement (Sakano et al., arXiv:1205.3005)."}, "notes": ["The bands, and so the gap, were made self-consistent with spin–orbit coupling, with no atom moved.", "The crystal has an inversion, which with time reversal keeps every level twofold, so no band's spins are split.", "The remaining notes are on the crystal's structure and ground state.", "Nearly all the compounds of At from which the hull is built are copies of like elements' compounds, so a missing competing phase is likelier than usual.", "Spin–orbit coupling, left out unless a result names it, is strong in At. In our r²SCAN tests it raised four astatides' formation energies by 0.2 eV per At atom, lowered KAtF₄'s by as much, and narrowed the astatides' gaps by up to 0.9 eV.", "The gap in r²SCAN+rVV10 is typically 20 to 30% too narrow, by our tests.", "With spin–orbit coupling a gap in r²SCAN+rVV10 is usually too narrow, so it needn't be nearer the real one than the gap without."], "values": {"r²SCAN_gap_without_the_coupling_eV": 2.72, "r²SCAN_gap_with_the_coupling_eV": 2.48, "valence_top_at": "L", "conduction_bottom_at": "Γ", "valence_spin_splitting_meV": 0, "valence_spin_splitting_coefficient_α_eV_Å": 0, "conduction_spin_splitting_meV": 0, "conduction_spin_splitting_coefficient_α_eV_Å": 0}, "structure": {"cell": {"a": 5.294, "c": 9.319}, "sites": [["Rb", "1a", 0, 0, 0], ["As", "4h", "1/3", "2/3", 0.2846], ["O", "6i", 0.5, 0, 0.1801], ["At", "1b", 0, 0, 0.5]], "relaxed_in": "r²SCAN+rVV10", "starting_structure": "a guess, made by putting other elements into another crystal's structure, with its cell estimated from like compounds, by learned potentials and a fit to DFT's volumes"}, "ground_state": {"method": "r²SCAN+rVV10", "program": "dft", "energy_above_hull_meV_per_atom": 0, "magnetic_order": "none"}, "notes_on_the_results": {"notes": ["Without the coupling, the valence edge at L has three levels within 1.55 eV. With it, the second pair of levels there lies 1.17 eV lower than the first, and the third 2.09 eV lower. The closest fit to one threefold level has a split-off energy of 1.10 eV. That doesn't count as a value, since levels so far apart may be unrelated, and fit by chance.", "Without the coupling, the conduction edge at Γ has three levels within 165 meV. With it, the second pair of levels there lies 133 meV higher than the first, and the third 192 meV higher. The closest fit to one threefold level has a split-off energy of 76 meV. That doesn't count as a value, since the fit misses one of the levels by 14 meV."]}, "run_times": {"this_property": ["r²SCAN single point, 2 runs (12 atoms): 8 s (75 k-points) and 14 s (196 k-points) on 4 vCPUs (Intel Xeon).", "r²SCAN single point with band energies, 3 runs (12 atoms, 75 k-points): from 7 s (bands at 9 k-points) to 20 s (bands at 49 k-points) on 4 vCPUs (Intel Xeon), summing to 38 s.", "r²SCAN+SOC single point with band energies (12 atoms, 75 k-points, with a search for the band edges over many further k-points): 3.0 min on 16 vCPUs (Intel Xeon).", "Together these used 52 vCPU-minutes."]}}